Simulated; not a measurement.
{"formula": "Cs3Pr2YSe6", "space_group": "C2/m", "property": "relaxed structure and formation energy", "method": {"name": "r²SCAN+rVV10", "program": "our DFT code"}, "notes": ["A learned potential took the relaxation's first steps, and DFT finished it. No distortion of lower symmetry was looked for, except any that an order of spins or orbitals brings, so the crystal may be unstable against one.", "The hull is built from a list of measured and predicted phases of these elements, in the same method. Most of those were relaxed by a learned potential and then loosely by DFT, which in a few left the potential's cell as it was.", "A label such as Cs1 counts that element's sites, in the structure's order.", "The formation energy is relative to bcc Cs, double hcp Pr, hcp Y (ferromagnetic in r²SCAN+rVV10, unlike the real metal; the moments lower that metal by about 40 meV per Y atom) and trigonal Se.", "Our list of phases has no other structure of this formula, so none was compared.", "Pr is calculated as trivalent, with its 4f electrons held in the core, so their moment and levels are left out. Its PAW file is pslibrary's, regenerated with an added f projector that was set by agreement with VASP.", "Holding 4f in the core leaves false steps in formation energy from one lanthanide to the next. The energy above the hull mostly cancels these steps. A frozen 4f shell overstates the lanthanides' contraction. In our r²SCAN tests against measured cells, insulators' volumes were typically 2% too large with Pr or Nd and 1 to 2% too small with Dy to Tm, against 0.5% too large with Y, La or Lu.", "The gap in r²SCAN+rVV10 is usually too narrow, but the 4f levels that are left out, above all Pr's and Tb's, can really lie inside a wide gap, and make the real one narrower still."], "values": {"formation_energy_eV_per_atom": -2.026, "energy_above_hull_meV_per_atom": 5, "band_gap_eV": 2.1, "gap_is_direct": false, "least_direct_gap_eV": 2.44, "density_g_per_cm3": 5.09, "volume_Å3_per_atom": 33.83, "magnetic_order_without_4f_moments": "none", "dimensions_of_bonding": 3, "is_polar": false, "nearest_neighbours_Å": {"Y–Se": 2.9, "Pr–Se": 2.99, "Cs–Se": 3.56}, "neighbours": {"Cs1": "6 Se (4 at 3.56 and 2 at 3.63 Å)", "Cs2": "6 Se (2 at 3.57, 2 at 3.58 and 2 at 3.62 Å)", "Pr": "6 Se (2 at 2.99 and 4 at 3.00 Å) [PrSe₆ octahedron, angles 84 to 94°]", "Y": "6 Se (4 at 2.90 and 2 at 2.91 Å) [YSe₆ octahedron]", "Se1": "1 Y at 2.91 Å, 2 Pr at 3.00 Å and 3 Cs (2 at 3.58 and 1 at 3.63 Å)", "Se2": "1 Y at 2.90 Å, 2 Pr at 2.99 and 3.00 Å and 3 Cs (1 at 3.56, 1 at 3.57 and 1 at 3.62 Å)"}, "lowest_mixture_of_other_formulas": [{"formula": "CsPrSe2", "space_group": "P6_3/mmc", "share_of_atoms": 0.667, "formation_energy_eV_per_atom": -2.025, "structure_is_by_analogy": true}, {"formula": "CsYSe2", "space_group": "R-3m", "share_of_atoms": 0.333, "formation_energy_eV_per_atom": -2.045, "structure_is_by_analogy": true}], "energy_above_that_mixture_meV_per_atom": 5}, "structure": {"cell": {"a": 7.498, "b": 12.987, "c": 8.704, "beta": 106.7}, "sites": [["Cs", "2a", 0, 0, 0], ["Cs", "4g", 0, 0.3308, 0], ["Pr", "4h", 0, 0.1665, 0.5], ["Y", "2d", 0, 0.5, 0.5], ["Se", "4i", 0.2404, 0, 0.6922], ["Se", "8j", 0.2255, 0.3382, 0.691]], "relaxed_in": "r²SCAN+rVV10", "before_relaxation": {"source": "a calculated one from the Alexandria database", "space_group": "C2/m", "cell": {"a": 7.587, "b": 13.142, "c": 8.777, "beta": 106.76}, "sites": [["Cs", "2a", 0, 0, 0], ["Cs", "4g", 0, 0.3314, 0], ["Pr", "4h", 0, 0.1665, 0.5], ["Y", "2d", 0, 0.5, 0.5], ["Se", "4i", 0.2393, 0, 0.6903], ["Se", "8j", 0.2253, 0.3379, 0.6895]]}}, "notes_on_the_results": {"notes": ["Through its 6 Se, Pr shares edges with 3 Pr and 3 Y. Through its 6 Se, Y shares edges with 6 Pr. That count leaves out Cs.", "No moments survive from a start with parallel spins.", "The band gap is indirect, from Γ to the zone-boundary point k = (0, 1, 0). The least direct gap lies at a point near k = (0.49, 0.35, −0.48). Here k is in the reciprocal axes of the conventional cell."], "on_the_method": {"known_error": "On compounds with a large volume per atom in our tests, it missed measured formation enthalpies by 0.06 eV per atom and volumes by 1.7% on average. Its competing phases and elements may have used any of our builds. Put on one zero, their energies agreed within 0.13 meV per atom in nine of ten, but about one magnetic run in fifty ended in another state."}}, "run_times": {"relaxation_and_ground_state": ["The learned potential PET-OMat, first guess at the structure, which DFT may not use (12 atoms): 9 s on 4 vCPUs (Intel Xeon).", "Our DFT code, r²SCAN+rVV10 single point (12 atoms, 3×3×3 k-mesh, spin-polarised): 33 s on 4 vCPUs (Intel Xeon).", "Our DFT code, r²SCAN+rVV10 single point (12 atoms, 100 k-points): 9 s on 16 vCPUs (Intel Xeon).", "Our DFT code, r²SCAN+rVV10 relaxation (12 atoms, 3×3×3 k-mesh, 5 steps): 5 s on 16 vCPUs (AMD EPYC).", "Our DFT code, r²SCAN+rVV10 single point with band energies, 3 runs (12 atoms, 3×3×3 k-mesh): from 5 s (bands at 36 k-points) to 21 s (bands at 77 k-points) on 16 vCPUs, summing to 32 s.", "Together these used 15 vCPU-minutes."]}}